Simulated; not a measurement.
{"formula": "AgFeO2", "space_group": "C2/c", "property": "magnetic ordering temperature, exchange couplings and magnons", "method": {"name": "r²SCAN+U (U = 2.5 eV on Fe) fit to collinear orders' energies, with a classical Monte Carlo", "program": "The DFT code and UppASD 6.0.2", "known_error": "On oxides and fluorides with a U it was mostly too low, and came within a quarter of the measured ordering temperature for 7 of 9 in our first test but only 1 of 11 in a second, where it gave 0.1 to 2 times the measured one, and it was far too high for a ferromagnetic iodide."}, "notes": ["These values belong to the calculated collinear order, which may well not be the real one, and another order would have others.", "The couplings are from the energies of collinear orders, with the relaxed crystal held. 28 runs were made, in cells of up to 32 atoms. The k-meshes have 24 to 120 points.", "The model leaves out anisotropy, which can hold a collinear order against a small gain.", "The Curie–Weiss temperature is much rougher than an ordering temperature, and can have the wrong sign where couplings compete.", "A coupling's neighbours are the number of such pairs that an atom of its first site has, on average.", "With the same couplings, quantum spins S would have mean-field and Curie–Weiss temperatures (S + 1)/S times as large as these classical ones.", "With a U the couplings and magnons may still be too strong. Classical spins order too low, which can hide that in the temperature.", "The remaining notes are on the crystal's structure and ground state.", "A non-collinear magnetic order, of which none was calculated, may be lower.", "In our tests on oxides, the gap in r²SCAN with a U missed measured ones by 0.5 eV on average, and was about as often too wide as too narrow.", "r²SCAN+U can choose the wrong magnetic order, or give one to a crystal that really has none."], "caution": "Some of these results are doubtful; see the notes after them.", "structure": {"cell": {"a": 12.737, "b": 3, "c": 5.426, "beta": 108.12}, "sites": [["Ag", "4a", 0, 0, 0], ["Fe", "4c", 0.25, 0.25, 0], ["O", "8f", 0.1654, 0.2414, 0.6073]], "relaxed_in": "r²SCAN+U (U = 2.5 eV on Fe)", "starting_structure": "a calculated one from the Alexandria database"}, "values": {"neel_temperature_K": null, "mean_field_temperature_K": null, "curie_weiss_temperature_K": -66, "model_keeps_the_order": false, "magnon_bandwidth_meV": null, "mean_spins_with_what_they_induce_μB": {"Fe": 5.0}, "chief_couplings": [{"pair": "Fe–Fe", "distance_Å": 3.0, "neighbours": 2, "spins": "parallel", "J_meV": 5.16}, {"pair": "Fe–Fe", "distance_Å": 3.1, "neighbours": 4, "spins": "half opposed", "J_meV": -1.67}, {"pair": "Fe–Fe", "distance_Å": 5.25, "neighbours": 4, "spins": "half opposed", "J_meV": -0.52}, {"pair": "Fe–Fe", "distance_Å": 5.43, "neighbours": 2, "spins": "opposed", "J_meV": -0.95}, {"pair": "Fe–Fe", "distance_Å": 6.0, "neighbours": 2, "spins": "parallel", "J_meV": -2.5}, {"pair": "Fe–Fe", "distance_Å": 6.1, "neighbours": 2, "spins": "half opposed", "J_meV": -0.69}, {"pair": "Fe–Fe", "distance_Å": 6.2, "neighbours": 2, "spins": "opposed", "J_meV": -2.6}, {"pair": "Fe–Fe", "distance_Å": 6.2, "neighbours": 2, "spins": "opposed", "J_meV": -0.86}, {"pair": "Fe–Fe", "distance_Å": 6.54, "neighbours": 2, "spins": "opposed", "J_meV": -0.4}, {"pair": "Fe–Fe", "distance_Å": 6.79, "neighbours": 4, "spins": "half opposed", "J_meV": -0.46}, {"pair": "Fe–Fe", "distance_Å": 7.12, "neighbours": 2, "spins": "parallel", "J_meV": -0.34}]}, "measured": ["Measured on FeAgO2 (P63/mmc): Curie-Weiss temperature -122 K (from the magnetic susceptibility, on a powder)."], "ground_state": {"method": "r²SCAN+U", "program": "dft", "energy_above_hull_meV_per_atom": 54, "magnetic_order": "antiferromagnetic"}, "notes_on_the_results": {"notes": ["They are fitted to E = −Σ J e·e over pairs of unit vectors, so a positive J favours parallel spins. There are 13 couplings, out to 7.1 Å, which take in those of longer bonds. Of the couplings, 2 are too small to tell from none, and taken as none. The fit misses the energies by 0.21 meV per spin, where those energies span 18 meV per spin. So large a misfit could hide weak couplings that matter, so the results are rough.", "All of one atom's couplings add up to: Fe +14.3 meV. In such a sum each counts as positive where it favours this order. In the model, parallel spins lie 16 meV per spin above this order, with the structure held.", "Cooled in UppASD, the model ends in a spiral or canted state, 1.9 meV per spin below this order. That gain is 21.3% of the cooled state's energy. In that state the Fe–Fe pairs at 3.10 Å that are parallel in this order have a mean cosine of −0.21, and the Fe–Fe pairs at 3.10 Å that are opposed in this order have a mean cosine of −0.20.", "In a classical Monte Carlo (UppASD) the cooled state orders at 39 K, against 70 K in mean field. Since that state isn't the collinear order that was calculated, neither of its temperatures is given as a value. In one direction the order has next to no stiffness, so the Monte Carlo's figure depends much on the shape of the sample that was simulated, and isn't given as a value.", "The remaining notes are on the crystal's structure and ground state.", "The crystal lies 54 meV per atom above another structure of this formula, a measured one (COD 4331398) in space group R-3m."]}, "run_times": {"this_property": ["r²SCAN+U single point, 9 runs (spin-polarised): from 14 s (8 atoms, 120 k-points) to 34 s (16 atoms, 54 k-points) on 4 vCPUs (Intel Xeon), summing to 3.7 min.", "r²SCAN+U single point, 19 runs (spin-polarised): from 8 s (16 atoms, 60 k-points) to 48 s (32 atoms, 32 k-points) on 16 vCPUs (Intel Xeon), summing to 6.2 min.", "UppASD, classical Heisenberg Monte Carlo temperature scan with the model's ground state (4 spins and 56 couplings per cell, supercells of some thousands of spins): 72 s on 16 vCPUs (Intel Xeon).", "Together these used 2.2 vCPU-hours."]}}